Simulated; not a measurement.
{"formula": "Y3AsO6", "space_group": "Cmc2_1", "property": "phonon spectrum", "method": {"name": "harmonic phonons by finite displacements in r²SCAN", "program": "Our DFT code for the forces and phonopy 4.13 for the interpolation, with our own scripts for the force constants and sums", "known_error": "In our tests of r²SCAN, 11 of 136 crystals with a measured structure had an imaginary mode, and in 7 crystals whose lowest mode was at 20i to 73i cm⁻¹, VASP's lay within 9 cm⁻¹ of it."}, "notes": ["The force constants are from frozen waves at 6 distinct wavevectors, on a superlattice that is at least 11 Å across.", "The LO–TO splitting is from Born charges and ε∞ found by perturbation theory in our DFT code with r²SCAN.", "The optical frequencies at Γ are without the shift of the longitudinal modes.", "The zone's boundary is listed only where a wave doubles the cell.", "The dispersion's lines are in the reciprocal axes of the conventional cell, and run from Γ up to the wave that doubles the primitive cell. A point with * is interpolated, which is least sure for the lowest branches, and can make a real mode imaginary. At ζ = 0 the longitudinal modes have their shift for that direction.", "A negative frequency is an imaginary one.", "Wavevectors q are in the reciprocal axes of the conventional cell. After ≡ comes the shortest equivalent one.", "The remaining notes are on the crystal's structure and ground state.", "The gap in r²SCAN is typically 20 to 30% too narrow, by our tests."], "caution": "Some of these results are doubtful; see the notes after them.", "values": {"has_imaginary_modes": true, "most_imaginary_frequency_cm-1": -92, "most_imaginary_at": "q = (1, 0, 0) ≡ (0, 1, 0)", "highest_frequency_cm-1": 732, "optical_frequencies_at_gamma_cm-1": [-78, 76, 103, 106, 111, 118, 121, 133, 138, 151, 153, 156, 166, 168, 173, 187, 187, 210, 211, 235, 249, 260, 264, 266, 271, 282, 284, 299, 307, 326, 342, 344, 345, 347, 349, 358, 383, 395, 406, 417, 419, 427, 435, 442, 477, 486, 509, 515, 528, 533, 543, 577, 591, 603, 645, 684, 702], "highest_longitudinal_frequency_at_gamma_cm-1": 728, "frequencies_at_zone_boundary_cm-1": {"q = (1, 0, 0) ≡ (0, 1, 0)": [-92, 26, 62, 71, 90, 100, 103, 111, 121, 125, 128, 148, 156, 160, 164, 164, 169, 189, 195, 196, 208, 220, 226, 229, 235, 238, 254, 280, 288, 289, 306, 324, 335, 335, 344, 352, 362, 365, 369, 373, 393, 400, 416, 421, 436, 442, 461, 476, 491, 500, 504, 525, 568, 570, 603, 606, 613, 657, 690, 732], "q = (1/2, 1/2, 0)": [-53, -45, 72, 75, 86, 89, 102, 118, 121, 134, 137, 140, 152, 152, 161, 170, 171, 176, 181, 190, 203, 215, 234, 234, 245, 253, 275, 280, 290, 303, 310, 328, 329, 333, 339, 343, 346, 366, 370, 385, 386, 408, 408, 430, 440, 440, 468, 473, 491, 501, 502, 530, 564, 566, 577, 598, 651, 653, 698, 713], "q = (1, 0, 1/2)": [33, 33, 93, 93, 105, 105, 117, 117, 121, 121, 134, 134, 148, 148, 168, 168, 189, 189, 197, 197, 212, 212, 216, 216, 241, 241, 274, 274, 292, 292, 338, 338, 340, 340, 355, 355, 371, 371, 391, 391, 397, 397, 417, 417, 429, 429, 457, 457, 500, 500, 505, 505, 558, 558, 600, 600, 628, 628, 708, 708], "q = (0, 0, 1/2)": [33, 33, 68, 68, 90, 90, 116, 116, 121, 121, 140, 140, 152, 152, 159, 159, 184, 184, 184, 184, 212, 212, 242, 242, 261, 261, 273, 273, 281, 281, 323, 323, 335, 335, 349, 349, 358, 358, 393, 393, 401, 401, 426, 426, 433, 433, 463, 463, 505, 505, 517, 517, 560, 560, 595, 595, 623, 623, 698, 698], "q = (1/2, 1/2, 1/2)": [51, 51, 82, 82, 107, 107, 112, 112, 131, 131, 140, 140, 149, 149, 164, 164, 181, 181, 195, 195, 205, 205, 222, 222, 260, 260, 275, 275, 304, 304, 322, 322, 341, 341, 352, 352, 371, 371, 378, 378, 398, 398, 424, 424, 429, 429, 456, 456, 497, 497, 529, 529, 556, 556, 587, 587, 634, 634, 702, 702]}, "dispersion_cm-1": {"(ζ, 0, 0)": {"ζ = 0": [-78, 0, 0, 0, 76, 103, 106, 111, 118, 121, 133, 138, 151, 153, 157, 168, 173, 177, 187, 187, 210, 211, 235, 249, 264, 266, 266, 271, 284, 299, 307, 326, 337, 342, 344, 345, 347, 356, 358, 391, 395, 406, 417, 427, 435, 442, 474, 477, 486, 509, 528, 533, 543, 544, 577, 591, 645, 684, 690, 702], "ζ = 1/2*": [-59, -39, 46, 76, 82, 102, 106, 120, 124, 133, 135, 141, 148, 150, 155, 167, 172, 175, 185, 200, 204, 216, 225, 233, 247, 253, 274, 282, 289, 299, 311, 322, 326, 337, 341, 342, 354, 365, 372, 389, 392, 400, 411, 427, 434, 446, 464, 477, 491, 504, 515, 532, 551, 558, 579, 602, 636, 668, 697, 713], "ζ = 1": [-92, 26, 62, 71, 90, 100, 103, 111, 121, 125, 128, 148, 156, 160, 164, 164, 169, 189, 195, 196, 208, 220, 226, 229, 235, 238, 254, 280, 288, 289, 306, 324, 335, 335, 344, 352, 362, 365, 369, 373, 393, 400, 416, 421, 436, 442, 461, 476, 491, 500, 504, 525, 568, 570, 603, 606, 613, 657, 690, 732]}, "(0, ζ, 0)": {"ζ = 0": [-78, 0, 0, 0, 76, 103, 106, 111, 119, 121, 138, 141, 151, 153, 157, 166, 168, 173, 187, 193, 210, 211, 237, 249, 260, 266, 268, 271, 282, 299, 307, 326, 329, 342, 345, 345, 347, 349, 358, 383, 395, 406, 419, 424, 435, 442, 473, 486, 488, 509, 515, 528, 536, 568, 591, 603, 645, 645, 684, 728], "ζ = 1/2*": [-87, 31, 39, 73, 89, 100, 103, 103, 118, 128, 131, 144, 149, 151, 159, 171, 178, 180, 184, 192, 199, 213, 232, 250, 250, 257, 261, 271, 283, 301, 307, 316, 333, 336, 344, 344, 357, 361, 367, 375, 397, 400, 418, 424, 440, 442, 462, 484, 492, 497, 508, 521, 563, 574, 587, 604, 634, 652, 688, 730], "ζ = 1": [-92, 26, 62, 71, 90, 100, 103, 111, 121, 125, 128, 148, 156, 160, 164, 164, 169, 189, 195, 196, 208, 220, 226, 229, 235, 238, 254, 280, 288, 289, 306, 324, 335, 335, 344, 352, 362, 365, 369, 373, 393, 400, 416, 421, 436, 442, 461, 476, 491, 500, 504, 525, 568, 570, 603, 606, 613, 657, 690, 732]}, "(0, 0, ζ)": {"ζ = 0": [-78, 0, 0, 0, 76, 103, 106, 111, 118, 129, 133, 138, 153, 156, 157, 166, 168, 173, 187, 187, 211, 213, 235, 249, 260, 264, 271, 278, 282, 284, 307, 313, 326, 344, 345, 347, 349, 358, 368, 383, 395, 417, 419, 427, 435, 442, 476, 477, 509, 515, 520, 533, 543, 559, 577, 603, 617, 645, 698, 702], "ζ = 1/4*": [-53, 10, 36, 83, 88, 100, 107, 110, 117, 122, 132, 137, 151, 153, 161, 162, 167, 175, 186, 188, 214, 223, 240, 254, 257, 257, 271, 277, 278, 282, 317, 319, 324, 344, 345, 349, 353, 359, 377, 389, 393, 416, 417, 429, 435, 440, 465, 472, 506, 511, 519, 524, 550, 562, 582, 609, 610, 639, 698, 700], "ζ = 1/2": [33, 33, 68, 68, 90, 90, 116, 116, 121, 121, 140, 140, 152, 152, 159, 159, 184, 184, 184, 184, 212, 212, 242, 242, 261, 261, 273, 273, 281, 281, 323, 323, 335, 335, 349, 349, 358, 358, 393, 393, 401, 401, 426, 426, 433, 433, 463, 463, 505, 505, 517, 517, 560, 560, 595, 595, 623, 623, 698, 698]}}, "density_of_states": {"bin_width_cm-1": 40, "percent_of_modes": [1, 3, 8, 10, 10, 6, 7, 5, 10, 7, 7, 4, 5, 4, 4, 3, 1, 3, 0], "percent_imaginary": 1.4}, "mean_frequency_cm-1": null, "zero_point_energy_meV_per_atom": null, "vibrational_entropy_J_per_K_mol_atoms": null, "isochoric_heat_capacity_J_per_K_mol_atoms": null}, "structure": {"cell": {"a": 8.775, "b": 11.015, "c": 5.864}, "sites": [["Y", "4a", 0, 0.0973, 0], ["Y", "8b", 0.1952, 0.3924, 0.0406], ["As", "4a", 0, 0.3243, 0.5922], ["O", "4a", 0, 0.279, 0.1281], ["O", "4a", 0, 0.4611, 0.7704], ["O", "8b", 0.1536, 0.2447, 0.7266], ["O", "8b", 0.1637, 0.0133, 0.2692]], "relaxed_in": "r²SCAN", "starting_structure": "a calculated one from the Alexandria database"}, "ground_state": {"method": "r²SCAN", "program": "our DFT code", "energy_above_hull_meV_per_atom": 72, "magnetic_order": "none"}, "notes_on_the_results": {"notes": ["There are imaginary modes at 3 of the 6 wavevectors that were calculated. The lowest calculated mode is 92i cm⁻¹ at the zone-boundary point q = (1, 0, 0) ≡ (0, 1, 0). It has 41% of its kinetic energy on As, 31% on O and 28% on Y. O moves furthest. So the crystal would distort at 0 K, unless zero-point motion prevents it. Heat can make such a structure stable, which harmonic phonons can't show.", "The sums over the modes don't count as values, since they need every mode to be real. With every imaginary mode, which is 1.4% of all, taken as a real one of the same size, the sums over the zone give a mean frequency of 317 cm⁻¹, a zero-point energy of 58.9 meV per atom, and at 298 K an entropy of 22.1 and a heat capacity of 20.0 J/(K·mol of atoms)."]}, "run_times": {"this_property": ["Our DFT code, r²SCAN single point (20 atoms, 64 k-points): 24 s on 4 vCPUs (AMD EPYC).", "Our DFT code, r²SCAN single point, 145 runs: from 7 s (20 atoms, 64 k-points) to 38 s (40 atoms, 32 k-points) on 16 vCPUs, summing to 48 min.", "Our DFT code, r²SCAN DFPT permittivity and Born charges with their ground state (20 atoms, 36 k-points, further k-points of its own for the field's response): 11 s on 16 vCPUs (Intel Xeon).", "phonopy, phonon spectrum and thermal properties from given force constants (20 atoms): 8 s on 4 vCPUs (Intel Xeon).", "phonopy, phonon density of states from given force constants (20 atoms): 2 s on 4 vCPUs (Intel Xeon).", "phonopy, phonon dispersion from given force constants (20 atoms): 2 s on 4 vCPUs (Intel Xeon).", "Together these used 13 vCPU-hours."]}}